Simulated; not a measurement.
{"material": "amorphous SiO₂/largely crystalline HfO₂ with an oxide layer of 75% Li and 25% Eu", "family": "dipole layers between amorphous silica and largely crystalline hafnia", "design": {"dopant": "Li", "codopant": "Eu", "share": 25}, "added_cations_1e14_per_cm2": {"Eu": 1.81, "Li": 5.44}, "method": "Learned potentials made this structure. NEP89 quenched the two films, and PET-MAD relaxed them, and then, with every mass set to 25 u, melted the middle of the stack at 5000 K, held it at 3200 K for 4.5 ps, cooled it to 1400 K in 9 ps and then to 100 K, and relaxed it. r²SCAN in VASP at 420 eV (PAW, Γ point, dipole correction) then relaxed it for up to 12 steps, towards 0.12 eV/Å. Atoms tagged 0 stayed where the potentials put them, and those tagged 2 moved as one body. A threshold shift is the vacuum step of a blank, which is the same stack with a layer of HfO₂, less this stack's. The learned potential is poor for open 4f shells, so it melted Y in place of Eu, and only the DFT relaxation tells the two apart. There Eu is trivalent, with its 4f electrons held in the core, so their levels are left out of the gap. Our DFT code has no PAW file of Eu, Gd or Yb with 4f in the core, so VASP calculated these cells. The undoped ones are our DFT code's.", "check_against_measurements": "This method missed its check: for six elements, differences between mean shifts were 0.32 V off, where 0.25 was allowed and predicting no change gives 0.44. That supports a large change's direction, and not its size. The other quantities are unchecked. No measured shift was compared for Eu. No measured shift was compared for Li.", "limits": "There is no silicon channel, gate metal or fixed charge, and the layer was put at the interface by hand. The potentials have no explicit long-range electrostatics. PET-MAD's energies favour large dipoles more than r²SCAN's do, so it probably exaggerates differences between layers. The slab's free faces can set its gap. The melt's height is fixed by an assumed volume for each oxide, which the added thickness mostly repeats.", "note": "This is one small glass. Its step scatters from glass to glass by 0.6 to 1.2 V, depending on the layer, so only the mean of many is a prediction. A state's shares are of its weight inside VASP's PAW spheres, and another division would give other shares.", "zero_of_the_shifts": "The blank only adds HfO₂ to HfO₂, which should shift nothing, yet its vacuum step lies 0.26 ± 0.05 V from that of the stack with no layer, for an unknown cause. So the zero of these shifts is unsure by about that much, and those from the blank were mostly more negative than the measured ones.", "threshold_shift_of_all_cells_V": {"mean": -0.708, "standard_error": 0.075, "cells": 128, "mean_from_the_stack_with_no_layer": -0.443}, "r2SCAN": {"vacuum_step_hafnia_less_silica_eV": -0.948, "slab_gap_eV": 3.62, "highest_filled_state_shares": {"Si": 0.01, "O": 0.98, "Hf": 0.0, "Eu": 0.0, "Li": 0.01}, "lowest_empty_state_shares": {"Si": 0.0, "O": 0.13, "Hf": 0.87, "Eu": 0.0, "Li": 0.0}, "threshold_shift_V": -0.893, "largest_force_left_eV_per_angstrom": 0.096, "dopants": {"Eu": {"effective_coordination_number": 5.87, "oxygen_bond_angstrom": 2.341, "share_of_its_oxygens_on_Si": 0.75, "share_of_its_oxygens_on_Hf": 0.5}, "Li": {"effective_coordination_number": 3.16, "oxygen_bond_angstrom": 2.015, "share_of_its_oxygens_on_Si": 0.5, "share_of_its_oxygens_on_Hf": 0.61}}, "Si_O_Si_bridges": 40, "oxygens_on_one_Si": 16, "O_O_bonds": 0}, "structure_from_the_learned_potentials": {"cell_angstrom": [10.5, 10.5, 28.0], "elements": "Si O O O O Si Si O O O Si O Si O O Si Si O Si Si O O O O O O O Si O O Si O O O O O O O Si O Si Si O O Si O Si O O O O Si O O O O Si O O O Si O O Si O O Si O O Si Si Si O O O O Hf O O Hf Hf O O O O O Hf O O O O O Hf O O O Hf O O O O O O Hf O O Hf Hf Hf O O O O O Hf O O Hf Hf Hf O O Hf O O Hf O O O O Hf Hf O O Hf O Hf O Hf Hf O Hf Hf O O Eu O O O Li O Li Li Li O Li Li Eu", "tags": "11111010010010001101010101001101001111001001101010010010000111100101101111211121121112111212112221221111212212122111111222222121212211222212222211111111111111", "positions_angstrom": [[9.761, 1.794, 15.083], [6.346, 0.673, 12.857], [1.348, 0.18, 9.927], [1.564, 2.501, 11.496], [8.444, 1.487, 14.073], [1.683, 9.349, 6.006], [9.059, 7.046, 9.66], [3.358, 4.165, 8.602], [4.925, 0.256, 5.764], [8.567, 8.398, 10.254], [9.61, 0.079, 6.191], [5.833, 0.377, 8.231], [4.793, 3.89, 14.273], [0.012, 7.313, 8.883], [5.95, 8.423, 5.435], [5.747, 9.278, 8.501], [8.467, 2.583, 10.103], [5.924, 3.202, 15.215], [7.364, 8.308, 6.279], [2.311, 1.146, 10.859], [2.105, 6.207, 7.85], [7.36, 3.698, 10.574], [8.967, 1.576, 6.013], [0.598, 1.307, 14.358], [4.511, 8.769, 7.555], [5.445, 8.555, 9.949], [7.072, 8.589, 7.862], [4.584, 9.181, 5.961], [9.926, 3.264, 10.311], [2.643, 6.199, 13.343], [1.116, 0.447, 8.312], [2.895, 0.412, 12.148], [8.209, 4.13, 6.703], [3.106, 8.949, 5.283], [8.637, 9.68, 12.945], [0.716, 7.697, 12.284], [7.874, 4.766, 12.903], [0.181, 6.144, 14.287], [8.014, 2.541, 6.935], [8.266, 6.064, 8.603], [8.44, 8.799, 14.356], [0.682, 6.831, 7.478], [0.907, 7.991, 6.4], [0.622, 4.759, 12.382], [4.129, 6.773, 13.553], [1.533, 2.036, 8.296], [0.734, 3.861, 11.044], [8.243, 2.182, 8.507], [1.489, 4.921, 10.089], [2.145, 10.183, 7.318], [6.48, 2.259, 6.527], [7.948, 0.686, 12.682], [10.131, 0.107, 7.748], [10.202, 5.732, 6.822], [7.096, 9.281, 15.13], [7.892, 6.78, 6.11], [8.597, 5.654, 7.053], [3.987, 2.076, 7.336], [8.492, 9.428, 5.871], [9.004, 5.913, 10.905], [1.057, 6.283, 12.901], [3.811, 6.384, 9.952], [6.307, 6.083, 10.956], [5.31, 1.259, 6.968], [0.48, 10.253, 5.312], [3.5, 1.808, 9.927], [3.064, 2.584, 8.535], [8.368, 1.347, 11.229], [9.83, 8.855, 15.18], [2.675, 5.5, 9.17], [5.08, 7.128, 10.692], [7.63, 5.164, 11.345], [2.022, 8.411, 15.215], [5.097, 5.474, 13.886], [1.791, 9.411, 20.903], [4.579, 7.754, 14.788], [6.361, 7.146, 15.606], [3.946, 0.266, 14.726], [8.79, 9.411, 20.901], [3.326, 9.506, 16.319], [1.875, 6.92, 18.666], [3.542, 9.085, 22.716], [5.028, 5.632, 16.818], [3.536, 7.99, 17.988], [10.446, 0.212, 18.983], [1.787, 1.439, 20.701], [0.0, 4.232, 17.539], [1.787, 5.769, 16.927], [3.492, 5.491, 19.014], [5.29, 4.16, 20.902], [10.494, 2.681, 18.883], [8.791, 4.163, 20.905], [5.237, 6.753, 18.563], [3.482, 0.555, 19.111], [3.54, 1.392, 22.656], [0.039, 6.644, 22.666], [3.542, 0.024, 21.185], [0.593, 8.121, 17.788], [7.041, 6.643, 22.661], [1.792, 4.163, 20.9], [0.204, 5.528, 19.056], [7.142, 0.356, 19.136], [9.78, 3.444, 15.33], [5.37, 1.157, 18.531], [0.043, 3.833, 22.715], [9.503, 1.108, 16.548], [5.29, 7.939, 22.292], [0.04, 0.026, 21.186], [8.88, 5.17, 14.592], [7.039, 3.833, 22.717], [9.625, 5.886, 16.553], [0.04, 9.087, 22.715], [8.788, 1.439, 20.705], [5.072, 10.416, 17.007], [3.37, 4.361, 17.142], [7.287, 5.313, 15.791], [1.855, 3.088, 17.405], [6.633, 3.989, 17.225], [0.495, 7.34, 15.955], [8.79, 7.939, 22.292], [8.792, 6.69, 20.707], [3.542, 6.643, 22.664], [5.29, 2.688, 22.291], [5.288, 1.438, 20.705], [0.04, 1.393, 22.658], [1.607, 1.359, 18.579], [7.039, 9.084, 22.716], [1.919, 0.183, 16.958], [5.288, 6.686, 20.708], [6.5, 7.761, 17.431], [8.791, 2.688, 22.291], [1.79, 7.94, 22.295], [8.54, 3.633, 17.86], [6.734, 5.342, 18.915], [0.041, 5.278, 21.192], [5.292, 9.41, 20.899], [3.541, 5.277, 21.19], [7.041, 1.392, 22.662], [8.787, 1.58, 18.467], [7.041, 5.275, 21.19], [1.789, 6.69, 20.71], [1.791, 2.688, 22.287], [7.042, 0.026, 21.188], [3.54, 3.834, 22.715], [4.585, 7.585, 12.201], [2.634, 1.829, 13.894], [4.427, 2.975, 13.008], [4.787, 3.104, 17.952], [6.915, 1.91, 17.234], [1.112, 9.107, 13.651], [8.033, 7.205, 14.239], [5.523, 2.163, 11.793], [9.767, 8.706, 11.54], [8.785, 6.382, 18.759], [3.401, 3.776, 15.175], [4.517, 10.02, 12.87], [0.066, 9.949, 17.139], [6.132, 0.863, 15.278]]}, "structure_after_r2SCAN": {"cell_angstrom": [10.5, 10.5, 28.0], "elements": "Si O O O O Si Si O O O Si O Si O O Si Si O Si Si O O O O O O O Si O O Si O O O O O O O Si O Si Si O O Si O Si O O O O Si O O O O Si O O O Si O O Si O O Si O O Si Si Si O O O O Hf O O Hf Hf O O O O O Hf O O O O O Hf O O O Hf O O O O O O Hf O O Hf Hf Hf O O O O O Hf O O Hf Hf Hf O O Hf O O Hf O O O O Hf Hf O O Hf O Hf O Hf Hf O Hf Hf O O Eu O O O Li O Li Li Li O Li Li Eu", "tags": "11111010010010001101010101001101001111001001101010010010000111100101101111211121121112111212112221221111212212122111111222222121212211222212222211111111111111", "positions_angstrom": [[9.241, 2.187, 14.947], [5.931, 0.906, 12.656], [1.268, 0.188, 9.918], [1.399, 2.562, 11.461], [7.94, 1.794, 13.956], [1.683, 9.349, 6.006], [9.03, 7.129, 9.628], [3.358, 4.165, 8.602], [4.925, 0.256, 5.764], [8.493, 8.51, 10.101], [9.61, 0.079, 6.191], [5.833, 0.377, 8.231], [4.383, 4.17, 14.124], [0.012, 7.313, 8.883], [5.95, 8.423, 5.435], [5.747, 9.278, 8.501], [8.346, 2.739, 10.05], [5.511, 3.557, 15.105], [7.364, 8.308, 6.279], [2.149, 1.195, 10.87], [2.105, 6.207, 7.85], [7.269, 3.913, 10.401], [8.967, 1.576, 6.013], [0.066, 1.752, 14.196], [4.511, 8.769, 7.555], [5.385, 8.658, 9.952], [7.072, 8.589, 7.862], [4.584, 9.181, 5.961], [9.817, 3.389, 10.272], [2.293, 6.498, 13.292], [1.116, 0.447, 8.312], [2.566, 0.413, 12.196], [8.209, 4.13, 6.703], [3.106, 8.949, 5.283], [8.22, 9.947, 12.83], [0.522, 7.868, 11.978], [7.614, 4.906, 12.825], [-0.244, 6.504, 14.052], [8.014, 2.541, 6.935], [8.266, 6.064, 8.603], [7.994, 9.1, 14.236], [0.682, 6.831, 7.478], [0.907, 7.991, 6.4], [0.476, 4.89, 12.334], [3.792, 7.026, 13.437], [1.533, 2.036, 8.296], [0.618, 3.96, 11.022], [8.243, 2.182, 8.507], [1.478, 4.933, 10.075], [2.145, 10.183, 7.318], [6.48, 2.259, 6.527], [7.54, 0.945, 12.566], [10.131, 0.107, 7.748], [10.202, 5.732, 6.822], [6.629, 9.568, 14.985], [7.892, 6.78, 6.11], [8.597, 5.654, 7.053], [3.987, 2.076, 7.336], [8.492, 9.428, 5.871], [8.897, 6.069, 10.927], [0.74, 6.492, 12.737], [3.763, 6.435, 9.911], [6.187, 6.255, 10.946], [5.31, 1.259, 6.968], [0.48, 10.253, 5.312], [3.42, 1.834, 9.995], [3.064, 2.584, 8.535], [8.125, 1.55, 11.169], [9.31, 9.186, 15.151], [2.675, 5.5, 9.17], [4.954, 7.257, 10.671], [7.49, 5.316, 11.269], [1.648, 8.841, 14.972], [4.741, 5.729, 13.733], [1.252, 9.869, 20.705], [4.194, 8.061, 14.628], [5.936, 7.506, 15.495], [3.581, 0.551, 14.648], [8.25, 9.869, 20.703], [2.84, 9.91, 16.234], [1.366, 7.32, 18.467], [3.002, 9.543, 22.517], [4.552, 6.041, 16.655], [3.062, 8.395, 17.81], [9.932, 0.637, 18.791], [1.247, 1.896, 20.503], [-0.499, 4.656, 17.37], [1.344, 6.194, 16.726], [2.982, 5.92, 18.831], [4.751, 4.617, 20.703], [9.982, 3.098, 18.694], [8.252, 4.621, 20.706], [4.725, 7.172, 18.391], [2.937, 0.982, 18.923], [3.0, 1.85, 22.457], [-0.5, 7.102, 22.468], [3.002, 0.482, 20.987], [0.226, 8.57, 17.513], [6.501, 7.101, 22.463], [1.252, 4.62, 20.702], [-0.3, 5.979, 18.857], [6.613, 0.778, 18.969], [9.274, 3.825, 15.234], [4.843, 1.595, 18.387], [-0.497, 4.291, 22.516], [8.946, 1.492, 16.397], [4.75, 8.396, 22.093], [-0.5, 0.484, 20.988], [8.456, 5.565, 14.5], [6.499, 4.291, 22.518], [9.226, 6.323, 16.347], [-0.5, 9.544, 22.516], [8.248, 1.897, 20.506], [4.589, 10.802, 16.923], [2.883, 4.776, 16.969], [6.856, 5.702, 15.69], [1.355, 3.532, 17.245], [6.142, 4.411, 17.088], [0.129, 7.759, 15.694], [8.25, 8.397, 22.094], [8.252, 7.148, 20.509], [3.002, 7.1, 22.465], [4.75, 3.145, 22.093], [4.748, 1.896, 20.507], [-0.5, 1.85, 22.46], [1.076, 1.784, 18.382], [6.499, 9.542, 22.518], [1.444, 0.679, 16.704], [4.748, 7.144, 20.51], [6.049, 8.139, 17.311], [8.251, 3.145, 22.092], [1.25, 8.398, 22.097], [8.049, 4.076, 17.706], [6.21, 5.756, 18.761], [-0.499, 5.736, 20.994], [4.752, 9.867, 20.701], [3.002, 5.734, 20.992], [6.501, 1.85, 22.464], [8.267, 2.01, 18.314], [6.501, 5.733, 20.991], [1.249, 7.148, 20.512], [1.251, 3.146, 22.089], [6.502, 0.484, 20.99], [3.0, 4.292, 22.517], [4.307, 7.78, 12.084], [2.178, 2.095, 13.9], [4.022, 3.218, 12.886], [4.27, 3.524, 17.776], [6.418, 2.353, 17.166], [1.537, 9.233, 12.951], [7.588, 7.514, 14.064], [4.941, 2.251, 11.613], [9.502, 8.988, 11.478], [8.217, 6.846, 18.533], [2.989, 4.114, 15.035], [4.297, 10.245, 12.903], [-0.478, 10.342, 16.881], [5.748, 1.213, 15.191]]}, "run_times": ["melt and quench of 2 cells with the learned potential PET-MAD, 64 runs (158 atoms): 2,385 to 8,023 s each on 4 vCPUs (AMD EPYC, Intel Xeon).", "r²SCAN relaxation in VASP, 128 runs (158 atoms): 841 to 3,343 s each on 16 vCPUs (AMD EPYC, Intel Xeon).", "HSE06 single point in VASP, 4 runs (158 atoms): 1,158 to 1,667 s each on 16 vCPUs (AMD EPYC, Intel Xeon)."]}